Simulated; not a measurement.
{"formula": "Na2Ni(CO3)2", "space_group": "R-3", "property": "relaxed structure and formation energy", "method": {"name": "r²SCAN+U (U = 2.4 eV on Ni)", "program": "dft", "known_error": "On oxides and halides with a U in our tests, it missed measured formation enthalpies by 0.03 eV per atom and volumes by 1% on average. Its competing phases and elements may have used any of our builds. Put on one zero, their energies agreed within 0.13 meV per atom in nine of ten, but about one magnetic run in fifty ended in another state."}, "notes": ["A learned potential took the relaxation's first steps, and DFT finished it. No distortion of lower symmetry was looked for, except any that an order of spins or orbitals brings, so the crystal may be unstable against one.", "The hull is built from a list of measured and predicted phases of these elements, in the same method. Most of those were relaxed by a learned potential and then loosely by DFT, which in a few left the potential's cell as it was.", "The energies of the metals with a U, and of O₂, F₂ and Cl₂, each have a shift that is fitted to measured formation enthalpies.", "The formation energy is relative to bcc Na, Ni's fitted energy, graphite and O₂'s fitted energy.", "Our list of phases has no other structure of this formula, so none was compared.", "Its gap is called direct or indirect in the zone of the magnetic cell, which is twice as large as the crystal's primitive cell and folds its bands.", "In our tests on oxides of divalent Mn or Ni, the gap in r²SCAN with a U was mostly too narrow, by up to 1.8 eV.", "r²SCAN+U can choose the wrong magnetic order, or give one to a crystal that really has none."], "values": {"formation_energy_eV_per_atom": -1.743, "energy_above_hull_meV_per_atom": 6, "band_gap_eV": 3.83, "gap_is_direct": false, "least_direct_gap_eV": 3.85, "density_g_per_cm3": 3.34, "volume_Å3_per_atom": 10.17, "magnetic_order": "antiferromagnetic", "kind_of_order_is_decided_in_this_method": true, "net_moment_μB_per_formula_unit": 0.0, "dimensions_of_bonding": 3, "is_polar": false, "nearest_neighbours_Å": {"C–O": 1.29, "Ni–O": 2.07, "Na–O": 2.29}, "neighbours": {"Na": "6 O (3 at 2.29 and 3 at 2.51 Å) [3 more O at 3.05 Å]", "Ni": "6 O at 2.07 Å [NiO₆ octahedron]", "C": "3 O at 1.29 Å", "O": "1 C at 1.29 Å, 1 Ni at 2.07 Å and 2 Na at 2.29 and 2.51 Å"}, "shortest_distances_of_other_pairs_Å": {"Na–Na": 2.95, "Na–Ni": 3.12}, "lowest_mixture_of_other_formulas": [{"formula": "Na2CO3", "space_group": "P2_1/c", "share_of_atoms": 0.545, "formation_energy_eV_per_atom": -1.951, "structure_is_by_analogy": true}, {"formula": "NiCO3", "space_group": "R-3c", "share_of_atoms": 0.455, "formation_energy_eV_per_atom": -1.506, "structure_is_from": "the Materials Project"}], "energy_above_that_mixture_meV_per_atom": 6}, "structure": {"cell": {"a": 4.895, "c": 16.17}, "sites": [["Na", "6c", 0, 0, 0.1931], ["Ni", "3a", 0, 0, 0], ["C", "6c", 0, 0, 0.408], ["O", "18f", 0.0458, 0.4381, 0.2566]], "relaxed_in": "r²SCAN+U (U = 2.4 eV on Ni)", "before_relaxation": {"source": "a calculated one from the Alexandria database", "space_group": "R-3", "cell": {"a": 4.958, "c": 16.466}, "sites": [["Na", "6c", 0, 0, 0.1958], ["Ni", "3a", 0, 0, 0], ["C", "6c", 0, 0, 0.4078], ["O", "18f", 0.0457, 0.4406, 0.2569]]}}, "notes_on_the_results": {"notes": ["Through its 6 O, Na shares a face with 1 Ni, edges with 3 Na, and corners with 3 Ni and 6 C. Through its 6 O, Ni shares faces with 2 Na, and corners with 6 Na and 6 C. Through its 3 O, C shares corners with 6 Na and 3 Ni.", "The relaxed crystal is itself among the listed phases, one from Alexandria.", "Occupations of the d shells' natural orbitals, out of 1 for each spin, with U = 2.4 eV on Ni: Ni, majority 1.00 × 3, 0.99 × 2 and minority 1.00 × 3, 0.12 × 2."]}, "run_times": {"relaxation_and_ground_state": ["The learned potential PET-OMat, first guess at the structure, which DFT may not use (11 atoms): 20 s on 4 vCPUs (AMD EPYC).", "r²SCAN+U single point, 4 runs: from 6 s (11 atoms, 4×4×4 k-mesh, light settings) to 11 s (11 atoms, 98 k-points, spin-polarised) on 4 vCPUs (Intel Xeon), summing to 33 s.", "r²SCAN+U single point, 4 runs (spin-polarised): from 6 s (22 atoms, 32 k-points, light settings) to 37 s (22 atoms, 216 k-points) on 16 vCPUs, summing to 63 s.", "r²SCAN+U relaxation (11 atoms, 98 k-points, spin-polarised, 7 steps): 14 s on 16 vCPUs (Intel Xeon).", "r²SCAN+U single point with band energies, 3 runs (22 atoms, 216 k-points, spin-polarised): from 34 s (bands at 45 k-points) to 62 s (bands at 187 k-points) on 16 vCPUs (Intel Xeon), summing to 2.3 min.", "Together these used 61 vCPU-minutes."]}}